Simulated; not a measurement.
{"formula": "Ag2VO2(PO4)", "space_group": "C2/m", "property": "Seebeck coefficient against doping and temperature", "of": {"carriers": "electrons"}, "method": {"name": "Boltzmann equation at a constant relaxation time, on HSE06's bands with spin–orbit coupling, as our own script fitted them to its levels and r²SCAN's", "program": "The DFT code and BoltzTraP2 26.3.1"}, "notes": ["BoltzTraP2 interpolated the bands from 177 k-points that symmetry leaves distinct, and misses further points near the edges by about 1 meV.", "Each mass is that of one parabolic band with as many electrons and the same conductivity or Seebeck coefficient.", "While one sign of carrier conducts, the coefficient depends on how the relaxation time changes with energy, and not on its length. The second set of values has scattering in proportion to the density of states, which in doped crystals missed measurements by more, nearly always falling short, and sometimes had the wrong sign.", "Doping only moves the Fermi level in the static crystal's bands, which is crude at 10²¹ per cm³. Phonon drag and polarons are left out, and whether the crystal can be so doped or so heated isn't calculated.", "The remaining notes are on the crystal's structure and ground state.", "r²SCAN puts Cu's and Ag's filled d levels too high, so such a compound's gap is typically 0.8 to 1.5 eV too narrow, and can close."], "caution": "Some of these results are doubtful; see the notes after them.", "structure": {"cell": {"a": 12.331, "b": 6.251, "c": 6.332, "beta": 90.43}, "sites": [["Ag", "8j", 0.1184, 0.2443, 0.1167], ["V", "4i", 0.3838, 0, 0.4111], ["P", "4i", 0.1523, 0, 0.6488], ["O", "4i", 0.0945, 0, 0.8614], ["O", "4i", 0.2769, 0, 0.678], ["O", "4i", 0.2979, 0, 0.2153], ["O", "4i", 0.4934, 0, 0.7062], ["O", "8j", 0.1186, 0.1983, 0.519]], "relaxed_in": "r²SCAN", "starting_structure": "a measured one from the Crystallography Open Database"}, "values": {"net_doping_per_cm3": [1e+18, 1e+19, 1e+20, 1e+21], "seebeck_coefficient_microvolt_per_K": {"300 K": [-758, -560, -360, -155], "600 K": [-792, -594, -395, -192], "900 K": [-812, -613, -414, -212]}, "seebeck_coefficient_with_scattering_by_density_of_states_microvolt_per_K": {"300 K": [-787, -589, -390, -181], "600 K": [-797, -598, -399, -190], "900 K": [-803, -605, -406, -200]}, "seebeck_coefficient_by_axis_microvolt_per_K": {"best conducting": {"300 K": [-760, -561, -362, -155], "600 K": [-791, -593, -394, -190], "900 K": [-810, -611, -412, -210]}, "second": {"300 K": [-745, -546, -348, -145], "600 K": [-786, -588, -389, -188], "900 K": [-813, -614, -416, -216]}, "third": {"300 K": [-720, -522, -325, -146], "600 K": [-842, -645, -447, -259], "900 K": [-878, -680, -481, -282]}}, "conductivity_over_relaxation_time_1e18_per_ohm_m_s": {"300 K": [0.0059, 0.059, 0.58, 5.8], "600 K": [0.0054, 0.054, 0.54, 5.3], "900 K": [0.0047, 0.047, 0.47, 4.5]}, "conductivity_over_relaxation_time_by_axis_1e18_per_ohm_m_s": {"best conducting": {"300 K": [0.016, 0.16, 1.6, 16], "600 K": [0.015, 0.15, 1.5, 15], "900 K": [0.013, 0.13, 1.3, 12]}, "second": {"300 K": [0.0011, 0.011, 0.11, 1.0], "600 K": [0.00093, 0.0093, 0.092, 0.88], "900 K": [0.0008, 0.008, 0.08, 0.76]}, "third": {"300 K": [0.00031, 0.0031, 0.03, 0.23], "600 K": [0.00031, 0.0031, 0.031, 0.32], "900 K": [0.00036, 0.0036, 0.036, 0.37]}}, "fermi_level_above_the_conduction_band_bottom_eV": {"300 K": [-0.18, -0.12, -0.06, 0.01], "600 K": [-0.39, -0.27, -0.15, -0.02], "900 K": [-0.62, -0.44, -0.26, -0.06]}, "conductivity_mass_in_electron_masses": {"300 K": [4.8, 4.8, 4.8, 4.9], "600 K": [5.2, 5.2, 5.2, 5.4], "900 K": [6.0, 6.0, 6.0, 6.2]}, "seebeck_mass_in_electron_masses": {"300 K": [7.8, 7.7, 7.6, 6.4], "600 K": [5.0, 5.0, 5.0, 4.5], "900 K": [3.9, 3.9, 3.9, 3.6]}, "highest_power_factor_over_relaxation_time_1e10_W_per_m_K2_s": {"300 K": 14, "600 K": 19, "900 K": 20}, "doping_at_that_power_factor_per_cm3": {"300 K": 7e+20, "600 K": 1e+21, "900 K": 1e+21}, "seebeck_coefficient_at_that_power_factor_microvolt_per_K": {"300 K": -187, "600 K": -192, "900 K": -212}, "gap_of_these_bands_eV": 3.22}, "ground_state": {"method": "r²SCAN", "program": "dft", "energy_above_hull_meV_per_atom": 0, "magnetic_order": "none"}, "notes_on_the_results": {"notes": ["The bands are r²SCAN's, corrected by a fit to HSE06's own levels at 38 k-points. Near the edges the fit misses a point that is left out of it by about 6 meV, on average.", "The bands have a gap of 3.22 eV, against a gap of 1.95 eV in r²SCAN with spin–orbit coupling.", "Within 0.3 eV of their bottom, the conduction bands have minima at a point near k = (0, 0.44, 0.23) (one valley) and at the zone-boundary point k = (0.5, 0.5, −0.5) (one valley, 0.13 eV higher). Here k is in the reciprocal axes of the conventional cell. Valleys with a barrier of under 15 meV between them count as one.", "The values without an axis are for grains of all orientations side by side. In so low a symmetry the axes are the conductivity's principal ones, which are found anew at each doping and temperature. It can conduct under 5% as well along the third as it does at best, so the coefficient there is of little use.", "The highest power factor is sought among the dopings of 10¹⁷ to 10²¹ per cm³ that give the coefficient the carriers' own sign, and leave the Fermi level within 0.5 eV of the gap. At 600 and 900 K it is still rising at one of those limits."], "on_the_method": {"known_error": "In our only tests with gaps over 1 eV in r²SCAN, on three oxides and TiCoSb, whose gaps reach 2.2 eV, it fell short of all 14 measured coefficients, typically by a third."}}, "run_times": {"this_property": ["r²SCAN+SOC single point with band energies, 5 runs (20 atoms, 36 k-points): from 19 s (bands at 8 k-points) to 70 s (bands at 82 k-points) on 16 vCPUs (AMD EPYC), summing to 3.2 min.", "Gaussian-process model of a hybrid's correction to the bands, 3 runs: 2 s each on 4 vCPUs, summing to 6 s.", "HSE06+SOC single point with band energies, 3 runs (20 atoms, 18 k-points, light settings): from 77 s (bands at 9 k-points) to 2.2 min (bands at 12 k-points) on 32 vCPUs (AMD EPYC), summing to 5.2 min.", "BoltzTraP2, band interpolation and Boltzmann transport (20 atoms, 19 bands, 177 irreducible k-points): 6 s on 4 vCPUs (AMD EPYC).", "BoltzTraP2, band interpolation and search for valleys (20 atoms, 19 bands, 177 irreducible k-points): 2 s on 4 vCPUs (AMD EPYC).", "Together these used 3.6 vCPU-hours."]}}